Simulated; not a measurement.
{"formula": "CaAgBi", "space_group": "P6_3mc", "property": "doping limits", "method": {"name": "r²SCAN+rVV10 supercells of the charged native defects, at one k-point, corrected for their size, and set against HSE06's band edges", "program": "VASP 6.6.1, with our DFT code for the band edges and the permittivity, and pydefect 0.10.1 for the correction", "known_error": "Where two crystals' limits differed by 0.75 eV or more, the one with the lower value had reached the higher measured carrier density in 26 of 26 p-type pairs, mostly against three oxides, and 36 of 47 n-type ones, and in wide gaps the limits can be too hopeful by 0.7 eV or more."}, "notes": ["A limit is the Fermi level at which the first of these native defects costs nothing, and says nothing of whether a dopant dissolves or is shallow."], "caution": "The crystal's structure or ground state is in some doubt; see the notes after the results.", "values": {"host_band_gap_eV": 0.13, "p_type_limit_above_valence_band_eV": -1.39, "n_type_limit_below_conduction_band_eV": 0.43, "growth_for_these_limits": "the best for each doping"}, "structure": {"cell": {"a": 4.826, "c": 7.761}, "sites": [["Ca", "2a", 0, 0, 0], ["Ag", "2b", "1/3", "2/3", 0.1828], ["Bi", "2b", "1/3", "2/3", 0.7842]], "relaxed_in": "r²SCAN+rVV10", "starting_structure": "a calculated one from the Materials Project"}, "ground_state": {"method": "r²SCAN+rVV10", "program": "our DFT code", "energy_above_hull_meV_per_atom": 0, "magnetic_order": "none"}, "notes_on_the_results": {"notes": ["The limits are from vacancies of Ca, Ag and Bi; interstitial Ca, Ag and Bi; the antisites Bi on Ca, Bi on Ag, Ca on Bi, Ca on Ag, Ag on Bi and Ag on Ca. Net charges are in brackets, with any spin. With its electrons paired, each is taken at its usual charges, or, if it has none, at growing charges of both signs, up to one that is too great for it, and beyond 4 only as far as its ions' full charges lead. Unpaired electrons are tried where one of those states has a level for them. A listed state needn't be the defect's stable one anywhere in the gap, and at a high charge may include carriers that the host traps beside it. The supercell has 48 atoms, and its images lie 9.7 Å apart. There, at one mean-value k-point, away from Γ, VASP relaxed 86 defect structures with PBEsol, and then, with r²SCAN+rVV10, each defect's best at each charge that it held. A relaxation stops, often at its first step in the second functional, once it is predicted to gain under 4 meV more in the first or 8 meV in the second, and that gain is counted. One that runs out of steps may have up to 50 meV left. The size correction (after Kumagai and Oba) uses a static permittivity of 27 to 34 by axis, from our DFT code's perturbation theory with r²SCAN. That functional gives this crystal a direct gap of only 0.12 eV, so the permittivity is a rough one, from a coarse k-mesh that avoids the points of high symmetry.", "Aligned by the mean electrostatic potential, HSE06's valence-band top lies 0.10 eV below r²SCAN+rVV10's, and its conduction-band bottom 0.06 eV below r²SCAN+rVV10's, whose gap is 0.09 eV with the supercell's settings. Spin–orbit coupling is left out, and may narrow that gap by up to about 1 eV. The chemical potentials are bounded by the crystal's competing phases, calculated in our DFT code with r²SCAN+rVV10 at 0 K. Any lower form of its own formula is ignored.", "p-type limit: −1.39 eV, counted from the valence-band top into the gap, and so inside the band. Only with the Fermi level there would interstitial Ag (+), Bi on Ag (2+) and Ag on Bi (2+) cost nothing. This is in the growth that favours p-type doping most, with chemical potentials, counted from the elements at 0 K, of −1.84 eV for Ca, −0.01 eV for Ag and −0.11 eV for Bi.", "In that growth, with the Fermi level at the valence-band top, the formation energies, in the order in which the donors would pin it, are 1.39 eV for interstitial Ag (+), 2.78 eV for Bi on Ag (2+), 2.78 eV for Ag on Bi (2+), 1.48 eV for Bi on Ca (+), 5.00 eV for interstitial Bi (3+), 3.51 eV for interstitial Ca (2+), 1.97 eV for Bi on Ag (+, spin 1/2), 5.99 eV for Ca on Bi (3+), 4.06 eV for interstitial Bi (2+, spin 1/2), 2.10 eV for Ca on Ag (+), 2.18 eV for Ag on Bi (+, spin 1/2), 5.27 eV for Ca on Bi (2+, spin 1/2), 2.81 eV for the Bi vacancy (+), 3.21 eV for interstitial Bi (+), 3.62 eV for interstitial Ca (+, spin 1/2) and 4.78 eV for Ca on Bi (+). Where a defect costs more at a greater charge, by these energies it never takes that charge with the Fermi level in the gap. Interstitial Ag (+) has 4 Ag at 2.67 to 3.13 Å, 4 Bi at 2.77 to 3.14 Å and 3 Ca at 3.09 to 3.13 Å.", "n-type limit: 0.43 eV, counted from the conduction-band bottom into the gap. With the Fermi level there, the Ag vacancy (−) costs nothing. This is in the growth that favours n-type doping most, with chemical potentials, counted from the elements at 0 K, of −1.95 eV for Ca, 0.00 eV for Ag and 0.00 eV for Bi, in equilibrium with elemental Ag and elemental Bi.", "In that growth, with the Fermi level at the conduction-band bottom, the formation energies, in the order in which the acceptors would pin it, are −0.43 eV for the Ag vacancy (−), −0.17 eV for the Ca vacancy (2−), 0.36 eV for Ag on Ca (−), 0.74 eV for Ag on Ca (2−, spin 1/2), 1.42 eV for Bi on Ca (3−), 1.22 eV for Bi on Ca (2−, spin 1/2), 2.79 eV for Ag on Bi (4−), 2.15 eV for Ag on Bi (3−, spin 1/2), 1.78 eV for Ag on Bi (2−), 1.15 eV for Bi on Ca (−), 3.10 eV for the Bi vacancy (2−, spin 1/2), 1.81 eV for Ag on Bi (−, spin 1/2), 5.88 eV for Ca on Bi (3−), 5.18 eV for Ca on Bi (2−, spin 1/2), 2.60 eV for interstitial Bi (−), 2.86 eV for the Bi vacancy (−) and 4.92 eV for Ca on Bi (−). Where a defect costs more at a greater charge, by these energies it never takes that charge with the Fermi level in the gap. Around the Ag vacancy (−), its 4 nearest Bi (at first 2.90 to 3.09 Å away) move by up to 0.1 Å outwards and 0.1 Å inwards, and its 3 nearest Ca (at first 3.13 Å away) move about 0.2 Å inwards.", "The Bi vacancy (3+), the Bi vacancy (2+), Bi on Ca (3+), Bi on Ca (2+), Bi on Ag (4+), Bi on Ag (3+), Ca on Bi (5+), Ca on Bi (4+), Ag on Bi (4+) and Ag on Bi (3+) are left out, since each doesn't hold that charge here, and takes electrons from the valence band or from distant atoms. The Bi vacancy (3−), interstitial Bi (3−), interstitial Bi (2−), Bi on Ca (5−) and Bi on Ca (4−) are left out, since each doesn't hold that charge here, and gives electrons to the conduction band or to distant atoms. Whether a defect holds a charge was tested only in PBEsol or r²SCAN, so a state that is left out might be held with the Fermi level between r²SCAN's band edge and HSE06's. The p-type limit lies beyond r²SCAN's own band edge, so such a state could pin the Fermi level sooner. A hole or an electron in a wide orbital that is made of a band's own states is taken to move with that band's edge from r²SCAN to HSE06. The formation energies above include that change, which is 0.19 eV for interstitial Bi (3+), 0.10 eV for interstitial Bi (2+, spin 1/2), −0.06 eV for interstitial Ca (+, spin 1/2), 0.19 eV for Bi on Ag (2+), 0.10 eV for Bi on Ag (+, spin 1/2), 0.19 eV for Ca on Bi (3+), 0.10 eV for Ca on Bi (2+, spin 1/2), 0.19 eV for Ag on Bi (2+), 0.10 eV for Ag on Bi (+, spin 1/2), −0.06 eV for the Bi vacancy (2−, spin 1/2), −0.12 eV for Ca on Bi (3−), −0.12 eV for Ca on Bi (2−, spin 1/2), −0.12 eV for Ag on Bi (2−), −0.12 eV for Ag on Bi (4−) and −0.12 eV for Ag on Bi (3−, spin 1/2). Far inside a band, a charge state that wasn't calculated can form first. So may one that the defect doesn't hold at the band's edge. Such a limit can therefore be too hopeful, by up to about 1 eV.", "The remaining notes are on the crystal's structure and ground state.", "In r²SCAN+rVV10, a gap as narrow as this crystal's is often half the real one, or less.", "Spin–orbit coupling takes the ground state's density of states at the Fermi level from 0.00 to 0.04 per eV per atom."]}, "run_times": {"this_property": ["Our DFT code, r²SCAN single point, 2 runs (6 atoms): 6 s (75 k-points) and 9 s (320 k-points) on 4 vCPUs (AMD EPYC).", "Our DFT code, r²SCAN single point with band energies, 6 runs (6 atoms): from 9 s (196 k-points, bands at 3 k-points) to 20 s (196 k-points, bands at 88 k-points) on 4 vCPUs (AMD EPYC), summing to 73 s.", "Our DFT code, HSE06 single point with band energies, 4 runs (6 atoms, 144 k-points): from 43 s (bands at 2 k-points) to 2.6 min (bands at 13 k-points) on 16 vCPUs (AMD EPYC), summing to 8.4 min.", "Our DFT code, r²SCAN DFPT permittivity and Born charges with their ground state (6 atoms, 75 k-points): 3.6 min on 4 vCPUs (AMD EPYC).", "Our DFT code, r²SCAN DFPT Γ-point phonons with their ground state (6 atoms, 75 k-points): 12 min on 4 vCPUs (AMD EPYC).", "pydefect, finite-size charge corrections, 124 runs: 2 to 4 s each on 4 vCPUs, summing to 5.5 min.", "Its runs, timed or not, include those on the perfect crystal, and any on an element, but not those behind its hull of competing phases."]}}